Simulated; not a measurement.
{"formula": "Mg2SeS", "space_group": "P-4m2", "property": "infrared spectrum", "method": {"name": "r²SCAN, from the harmonic vibrations at Γ and the Born charges", "program": "dft", "known_error": "In our tests of r²SCAN on 200 measured infrared and Raman lines of 41 crystals, half of the frequencies were within 1.6% and nine in ten within 7%, soft ones worst, but no intensity was compared with a measurement."}, "notes": ["By symmetry, the optical modes are A1, seen in Raman spectra alone; and 2B2 + 3E, seen in both Raman and infrared spectra.", "Only a few kinds of bond are examined in naming a mode's motion, so it may also stretch others.", "The lines are at their harmonic, transverse frequencies. Stability away from Γ wasn't calculated. Intensities are areas, averaged over directions and for a mole of the formula as it's written. A relative one has the largest as 100, and is null where symmetry forbids the line. Brackets give the direction of the field that is absorbed. Only the main shares of the kinetic energy are given.", "The remaining notes are on the crystal's structure and ground state.", "The gap in r²SCAN is typically 20 to 30% too narrow, by our tests."], "structure": {"cell": {"a": 4.106, "c": 5.797}, "sites": [["Mg", "2g", 0, 0.5, 0.2627], ["Se", "1a", 0, 0, 0], ["S", "1c", 0.5, 0.5, 0.5]], "relaxed_in": "r²SCAN", "starting_structure": "a calculated one from the Materials Project"}, "values": {"infrared_active_lines": 5, "strongest_line_cm-1": 321, "its_intensity_km_per_mol": 639, "total_intensity_km_per_mol": 1344, "highest_polar_longitudinal_frequency_cm-1": 394, "lines": [{"frequency_cm-1": 108, "symmetry": "E (⊥ c)", "relative_intensity": 0, "raman_active": true, "kinetic_energy": "Mg 40%, S 32%, Se 28%"}, {"frequency_cm-1": 220, "symmetry": "B2 (∥ c)", "relative_intensity": 3, "raman_active": true, "kinetic_energy": "Se 48%, S 37%"}, {"frequency_cm-1": 278, "symmetry": "E (⊥ c)", "relative_intensity": 40, "raman_active": true, "kinetic_energy": "Mg 77%, Se 22%", "motion": "stretches Mg–Se"}, {"frequency_cm-1": 311, "symmetry": "B2 (∥ c)", "relative_intensity": 67, "raman_active": true, "kinetic_energy": "Mg 55%, S 43%", "motion": "stretches Mg–S"}, {"frequency_cm-1": 321, "symmetry": "E (⊥ c)", "relative_intensity": 100, "raman_active": true, "kinetic_energy": "Mg 53%, S 47%", "motion": "stretches Mg–S"}, {"frequency_cm-1": 332, "symmetry": "A1", "relative_intensity": null, "raman_active": true, "kinetic_energy": "Mg 100%", "motion": "stretches Mg–Se and Mg–S"}]}, "ground_state": {"method": "r²SCAN", "program": "dft", "energy_above_hull_meV_per_atom": 26, "magnetic_order": "none"}, "notes_on_the_results": {"notes": ["The Born charges, as means over directions and each element's atoms, are 1.90 for Mg, −1.81 for Se and −1.98 for S."]}, "run_times": {"this_property": ["r²SCAN DFPT Γ-point phonons, permittivity and Born charges with their ground state (4 atoms, 96 k-points, further k-points of its own for the field's response): 31 s on 4 vCPUs (Intel Xeon 6975P-C)."]}}